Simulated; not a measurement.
{"formula": "Na3La2NdTe6", "space_group": "C2/m", "property": "relaxed structure and formation energy", "method": {"name": "r²SCAN+rVV10", "program": "our DFT code"}, "notes": ["A learned potential took the relaxation's first steps, and DFT finished it. No distortion of lower symmetry was looked for, except any that an order of spins or orbitals brings, so the crystal may be unstable against one.", "The values with spin–orbit coupling rest on a further run, with no atom moved. All the others leave it out. In our tests on six compounds, our DFT code and VASP differed by 0.01 eV per atom on average in the coupling's effect on the formation energy.", "The hull is built from a list of measured and predicted phases of these elements, in the same method. Most of those were relaxed by a learned potential and then loosely by DFT, which in a few left the potential's cell as it was.", "A label such as Na1 counts that element's sites, in the structure's order.", "The formation energy is relative to bcc Na, double hcp La, double hcp Nd and trigonal Te.", "Our list of phases has no other structure of this formula, so none was compared.", "Nd is calculated as trivalent, with its 4f electrons held in the core, so their moment and levels are left out. Its PAW file is pslibrary's, regenerated with an added f projector that was set by agreement with VASP.", "Holding 4f in the core leaves false steps in formation energy from one lanthanide to the next. The energy above the hull mostly cancels these steps. A frozen 4f shell overstates the lanthanides' contraction. In our r²SCAN tests against measured cells, insulators' volumes were typically 2% too large with Pr or Nd and 1 to 2% too small with Dy to Tm, against 0.5% too large with Y, La or Lu.", "The gap in r²SCAN+rVV10 is typically 20 to 30% too narrow, by our tests.", "With spin–orbit coupling a gap in r²SCAN+rVV10 is usually too narrow, so it needn't be nearer the real one than the gap without.", "Its values with spin–orbit coupling are our DFT code's without it, plus the changes that VASP finds in r²SCAN, since our DFT code can't add it with our PAW files that hold 4f electrons in the core."], "values": {"formation_energy_eV_per_atom": -1.623, "energy_above_hull_meV_per_atom": 0, "band_gap_eV": 1.65, "gap_is_direct": false, "least_direct_gap_eV": 2.01, "density_g_per_cm3": 5.16, "volume_Å3_per_atom": 33.69, "magnetic_order_without_4f_moments": "none", "formation_energy_with_spin_orbit_eV_per_atom": -1.61, "band_gap_with_spin_orbit_eV": 1.41, "least_direct_gap_with_spin_orbit_eV": 1.89, "dimensions_of_bonding": 3, "is_polar": false, "nearest_neighbours_Å": {"Nd–Te": 3.18, "La–Te": 3.22, "Na–Te": 3.24}, "neighbours": {"Na1": "6 Te (4 at 3.24 and 2 at 3.28 Å) [NaTe₆ octahedron]", "Na2": "6 Te (2 at 3.24, 2 at 3.25 and 2 at 3.27 Å) [NaTe₆ octahedron]", "La": "6 Te at 3.22 Å [LaTe₆ octahedron]", "Nd": "6 Te at 3.18 Å [NdTe₆ octahedron]", "Te1": "1 Nd at 3.18 Å, 2 La at 3.22 Å and 3 Na (2 at 3.25 and 1 at 3.28 Å)", "Te2": "1 Nd at 3.18 Å, 2 La at 3.22 Å and 3 Na (2 at 3.24 and 1 at 3.27 Å)"}, "lowest_mixture_of_other_formulas": [{"formula": "NaLaTe2", "space_group": "R-3m", "share_of_atoms": 0.667, "formation_energy_eV_per_atom": -1.645, "structure_is_by_analogy": true}, {"formula": "NaNdTe2", "space_group": "R-3m", "share_of_atoms": 0.333, "formation_energy_eV_per_atom": -1.579, "structure_is_by_analogy": true}], "energy_above_that_mixture_meV_per_atom": 0}, "structure": {"cell": {"a": 7.939, "b": 13.748, "c": 7.867, "beta": 109.65}, "sites": [["Na", "2a", 0, 0, 0], ["Na", "4g", 0, 0.3327, 0], ["La", "4h", 0, 0.1666, 0.5], ["Nd", "2d", 0, 0.5, 0.5], ["Te", "4i", 0.2525, 0, 0.7448], ["Te", "8j", 0.2463, 0.3354, 0.7451]], "relaxed_in": "r²SCAN+rVV10", "before_relaxation": {"source": "a calculated one from the Alexandria database", "space_group": "C2/m", "cell": {"a": 7.996, "b": 13.85, "c": 7.981, "beta": 109.5}, "sites": [["Na", "2a", 0, 0, 0], ["Na", "4g", 0, 0.3327, 0], ["La", "4h", 0, 0.1666, 0.5], ["Nd", "2d", 0, 0.5, 0.5], ["Te", "4i", 0.2506, 0, 0.7406], ["Te", "8j", 0.2451, 0.3351, 0.7408]]}}, "notes_on_the_results": {"notes": ["Through its 6 Te, each Na shares edges with 6 Na, 4 La and 2 Nd, and corners with 4 La and 2 Nd. Through its 6 Te, La shares edges with 6 Na, 3 La and 3 Nd, and corners with 6 Na. Through its 6 Te, Nd shares edges with 6 Na and 6 La, and corners with 6 Na.", "No moments survive from a start with parallel spins.", "The band gap is indirect, from a point near k = (0.19, 0.11, −0.05) to the zone-boundary point k = (0, 1, 0). The least direct gap lies at a point near k = (0, 0.78, 0). Here k is in the reciprocal axes of the conventional cell.", "In VASP's r²SCAN, the gap with spin–orbit coupling is 1.44 eV, against 1.68 eV without it. Its band edges weren't searched for again with spin–orbit coupling, so its gap with that may be too wide."], "on_the_method": {"known_error": "On compounds with a large volume per atom in our tests, it missed measured formation enthalpies by 0.06 eV per atom and volumes by 1.7% on average. Its competing phases and elements may have used any of our builds. Put on one zero, their energies agreed within 0.13 meV per atom in nine of ten, but about one magnetic run in fifty ended in another state."}}, "run_times": {"relaxation_and_ground_state": ["The learned potential PET-OMat, first guess at the structure, which DFT may not use (12 atoms): 9 s on 4 vCPUs (Intel Xeon).", "Our DFT code, r²SCAN+rVV10 single point (12 atoms, 3×3×3 k-mesh, spin-polarised): 35 s on 4 vCPUs (Intel Xeon).", "Our DFT code, r²SCAN+rVV10 single point (12 atoms, 96 k-points): 5 s on 16 vCPUs (AMD EPYC).", "Our DFT code, r²SCAN+rVV10 relaxation (12 atoms, 3×3×3 k-mesh, 5 steps): 14 s on 16 vCPUs (Intel Xeon).", "Our DFT code, r²SCAN+rVV10 single point with band energies, 3 runs (12 atoms, 3×3×3 k-mesh): from 11 s (bands at 30 k-points) to 18 s (bands at 58 k-points) on 16 vCPUs (Intel Xeon), summing to 43 s."]}}